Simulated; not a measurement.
{"series": "O₂ through openings in monolayer h-BN", "what_changes": "the opening", "about": "These values are gathered from the members' own records, and the series may have further members that aren't given here. A pair of members is compared in the methods that have both. The methods disagree on it if two put it in opposite orders, each by more than any stated margin, and it's otherwise too close to tell if one is within that margin. Signs are counted likewise. A percentage is null where the mean size is within the margin. Agreement between methods doesn't show that they're right.", "quantities": [{"quantity": "the highest saddle on the lowest way through that was found, over the free gas and the empty sheet (negative where it's no barrier to a molecule that comes from the gas), in eV", "methods_and_checks": ["Plane-wave PAW DFT in VASP 6.6.1, on a neutral, free-standing sheet. r²SCAN+rVV10 (in TaS₂ and NbS₂, rev-vdW-DF2) relaxed the minima and paths, which the learned potential PET-MAD-S 1.6 proposed, and the other functionals are single points at its structures. Energies are static, with no zero-point terms. This kind missed four of its five marks against measurements, in r²SCAN+rVV10, one of them only for want of two rates. The barriers out of bilayer silica's cage for Ar, Kr and Xe are 1% under, 11% over and 22% over those that we infer from release temperatures on Ru (Zhong et al., Adv. Funct. Mater. 29, 1806583), so their rise from Ar to Xe is 57% too steep. Ten wells on graphene are 19% deeper in all than values scaled from graphite's, and neon's twice as deep. Three wells' heights are within 4%. Of twelve measured limits on rates through perfect sheets, ten are met, and for two we have no rate. We found no measured barrier for a known vacancy, boundary or hole, so those are unchecked. The search can miss a lower path or minimum. Eight random cases were searched again, harder and from another seed: seven gave the same within 2 meV, and one a top 16% higher. In cells 1.8 times as large, three cases on graphene and h-BN had tops and wells within 7%. The other functionals are at the main one's lattice constant, so part of their spread is strain. In graphene and h-BN, RPBE gains about 0.8 eV for each Å by which the sheet's bonds lengthen in all, which can be most of a low barrier, and rev-vdW-DF2 a third of that. On the chalcogenides that turns the relaxations' noise into up to 0.01 eV, or all of helium's well. "], "members": [{"member": "a divacancy", "note": "There is no barrier to give, as no path gave a reliable top. On the quicker settings the roughly relaxed images of one rise to about +0.27 eV from the free gas, though they may have skipped a higher point, or lie over a lower way. The search met a minimum in which the gas has broken, 8.75 eV under the free gas in r²SCAN+rVV10, which includes any change in the sheet's own form. The barrier to that wasn't calculated."}, {"member": "a four-atom hole (one N and its three neighbours) whose 6 rim atoms are replaced by O", "note": "At the top the sheet's bonds are 0.13 Å shorter in all than when it is empty. By a fit across our cases, that alone raises RPBE+D3(0)'s value by about 0.1 eV, as the sheet isn't at its own lattice constant, so the spread here isn't that of the fully relaxed methods.", "r²SCAN+rVV10": 0.37, "HSE06+D3(BJ)": 0.57, "rev-vdW-DF2": 0.55, "RPBE+D3(0)": 0.78}, {"member": "a four-atom hole (one N and its three neighbours) whose 6 rim atoms each carry one H", "r²SCAN+rVV10": 0.83, "HSE06+D3(BJ)": 1.11, "rev-vdW-DF2": 0.87, "RPBE+D3(0)": 0.96}, {"member": "a six-atom hole (one ring) whose 6 rim atoms each carry one H", "note": "The search met a minimum in which the gas has broken, 6.78 eV under the free gas in r²SCAN+rVV10, which includes any change in the sheet's own form. The barrier to that wasn't calculated. At the bonded minimum the guest has pulled one of the sheet's atoms from its place. At the top the sheet's bonds are 0.36 Å longer in all than when it is empty. By a fit across our cases, that alone lowers RPBE+D3(0)'s value by about 0.3 eV, as the sheet isn't at its own lattice constant, so the spread here isn't that of the fully relaxed methods.", "r²SCAN+rVV10": 1.03, "HSE06+D3(BJ)": 1.27, "rev-vdW-DF2": 1.0, "RPBE+D3(0)": 0.87}, {"member": "a triangular nine-atom hole (six B and three N) whose 9 rim atoms each carry one H", "note": "There is no barrier to give, as no path gave a reliable top. On the quicker settings the roughly relaxed images of one rise to about +0.03 eV from the free gas, though they may have skipped a higher point, or lie over a lower way. 2 of the proposed minima didn't relax in DFT, and could be lower."}, {"member": "a ten-atom hole (two fused rings) whose 8 rim atoms each carry one H", "note": "The search met a minimum in which the gas has bonded to the sheet, 2.07 eV under the free gas in r²SCAN+rVV10, which includes any change in the sheet's own form. The barrier to that wasn't calculated. At the bonded minimum the guest has pulled one of the sheet's atoms from its place. At the top the sheet's bonds are 0.29 Å longer in all than when it is empty. By a fit across our cases, that alone lowers RPBE+D3(0)'s value by about 0.2 eV, as the sheet isn't at its own lattice constant, so the spread here isn't that of the fully relaxed methods.", "r²SCAN+rVV10": 0.049, "HSE06+D3(BJ)": 0.2, "rev-vdW-DF2": 0.037, "RPBE+D3(0)": -0.069}, {"member": "a 13-atom hole (the three rings about one B) whose 9 rim atoms each carry one H", "note": "In r²SCAN+rVV10 the path's images show no hump of over 0.02 eV, so no saddle was climbed. 1 of the proposed minima didn't relax in DFT, and could be lower."}, {"member": "a 16-atom hole (four rings, fused as in pyrene) whose 10 rim atoms each carry one H", "note": "There is no barrier to give, as no path gave a reliable top. The search met a minimum in which the gas has bonded to the sheet, 1.37 eV over the free gas in r²SCAN+rVV10, which includes any change in the sheet's own form. The barrier to that wasn't calculated."}], "agreement": {"margin": 0.05, "all methods": {"on_each_member's_sign": {"agree": 3, "disagree": 1}, "on_each_pair's_order": {"agree": 5, "disagree": 1}}, "HSE06+D3(BJ) against r²SCAN+rVV10": {"on_each_member's_sign": {"agree": 3, "disagree": 0, "too_close_to_tell": 1}, "on_each_pair's_order": {"agree": 6, "disagree": 0}, "mean_difference": 0.218, "mean_absolute_difference_as_percent_of_the_mean_size": 38.2, "mean_absolute_difference_in_changes_between_members_as_percent_of_their_mean_size": 12.5}, "rev-vdW-DF2 against r²SCAN+rVV10": {"on_each_member's_sign": {"agree": 3, "disagree": 0, "too_close_to_tell": 1}, "on_each_pair's_order": {"agree": 6, "disagree": 0}, "mean_difference": 0.0445, "mean_absolute_difference_as_percent_of_the_mean_size": 11.5, "mean_absolute_difference_in_changes_between_members_as_percent_of_their_mean_size": 20.0}, "RPBE+D3(0) against r²SCAN+rVV10": {"on_each_member's_sign": {"agree": 3, "disagree": 0, "too_close_to_tell": 1}, "on_each_pair's_order": {"agree": 5, "disagree": 1}, "mean_difference": 0.0655, "mean_absolute_difference_as_percent_of_the_mean_size": 35.9, "mean_absolute_difference_in_changes_between_members_as_percent_of_their_mean_size": 57.5}}}, {"quantity": "the lowest unbonded minimum that was found at the opening before any hump of the way through, from above, over the free gas and the empty sheet (negative where it binds), in eV", "methods_and_checks": ["Plane-wave PAW DFT in VASP 6.6.1, on a neutral, free-standing sheet. r²SCAN+rVV10 (in TaS₂ and NbS₂, rev-vdW-DF2) relaxed the minima and paths, which the learned potential PET-MAD-S 1.6 proposed, and the other functionals are single points at its structures. Energies are static, with no zero-point terms. This kind missed four of its five marks against measurements, in r²SCAN+rVV10, one of them only for want of two rates. The barriers out of bilayer silica's cage for Ar, Kr and Xe are 1% under, 11% over and 22% over those that we infer from release temperatures on Ru (Zhong et al., Adv. Funct. Mater. 29, 1806583), so their rise from Ar to Xe is 57% too steep. Ten wells on graphene are 19% deeper in all than values scaled from graphite's, and neon's twice as deep. Three wells' heights are within 4%. Of twelve measured limits on rates through perfect sheets, ten are met, and for two we have no rate. We found no measured barrier for a known vacancy, boundary or hole, so those are unchecked. The search can miss a lower path or minimum. Eight random cases were searched again, harder and from another seed: seven gave the same within 2 meV, and one a top 16% higher. In cells 1.8 times as large, three cases on graphene and h-BN had tops and wells within 7%. The other functionals are at the main one's lattice constant, so part of their spread is strain. In graphene and h-BN, RPBE gains about 0.8 eV for each Å by which the sheet's bonds lengthen in all, which can be most of a low barrier, and rev-vdW-DF2 a third of that. On the chalcogenides that turns the relaxations' noise into up to 0.01 eV, or all of helium's well. "], "members": [{"member": "a divacancy", "r²SCAN+rVV10": -0.124, "HSE06+D3(BJ)": -0.085, "rev-vdW-DF2": -0.111, "RPBE+D3(0)": -0.082}, {"member": "a four-atom hole (one N and its three neighbours) whose 6 rim atoms are replaced by O", "r²SCAN+rVV10": -0.148, "HSE06+D3(BJ)": -0.089, "rev-vdW-DF2": -0.116, "RPBE+D3(0)": -0.088}, {"member": "a four-atom hole (one N and its three neighbours) whose 6 rim atoms each carry one H", "r²SCAN+rVV10": -0.159, "HSE06+D3(BJ)": -0.111, "rev-vdW-DF2": -0.133, "RPBE+D3(0)": -0.119}, {"member": "a six-atom hole (one ring) whose 6 rim atoms each carry one H", "r²SCAN+rVV10": -0.124, "HSE06+D3(BJ)": -0.071, "rev-vdW-DF2": -0.102, "RPBE+D3(0)": -0.098}, {"member": "a triangular nine-atom hole (six B and three N) whose 9 rim atoms each carry one H", "r²SCAN+rVV10": -0.147, "HSE06+D3(BJ)": -0.11, "rev-vdW-DF2": -0.127, "RPBE+D3(0)": -0.135}, {"member": "a ten-atom hole (two fused rings) whose 8 rim atoms each carry one H", "r²SCAN+rVV10": -0.12, "HSE06+D3(BJ)": -0.073, "rev-vdW-DF2": -0.107, "RPBE+D3(0)": -0.118}, {"member": "a 13-atom hole (the three rings about one B) whose 9 rim atoms each carry one H", "r²SCAN+rVV10": -0.14, "HSE06+D3(BJ)": -0.115, "rev-vdW-DF2": -0.104, "RPBE+D3(0)": -0.115}, {"member": "a 16-atom hole (four rings, fused as in pyrene) whose 10 rim atoms each carry one H", "r²SCAN+rVV10": -0.123, "HSE06+D3(BJ)": -0.094, "rev-vdW-DF2": -0.101, "RPBE+D3(0)": -0.124}], "agreement": {"margin": 0.02, "all methods": {"on_each_member's_sign": {"agree": 8, "disagree": 0}, "on_each_pair's_order": {"agree": 3, "disagree": 2, "too_close_to_tell": 23}}, "HSE06+D3(BJ) against r²SCAN+rVV10": {"on_each_member's_sign": {"agree": 8, "disagree": 0}, "on_each_pair's_order": {"agree": 6, "disagree": 0, "too_close_to_tell": 22}, "mean_difference": 0.0421, "mean_absolute_difference_as_percent_of_the_mean_size": 31.1, "mean_absolute_difference_in_changes_between_members_as_percent_of_their_mean_size": null}, "rev-vdW-DF2 against r²SCAN+rVV10": {"on_each_member's_sign": {"agree": 8, "disagree": 0}, "on_each_pair's_order": {"agree": 6, "disagree": 0, "too_close_to_tell": 22}, "mean_difference": 0.023, "mean_absolute_difference_as_percent_of_the_mean_size": 17.0, "mean_absolute_difference_in_changes_between_members_as_percent_of_their_mean_size": null}, "RPBE+D3(0) against r²SCAN+rVV10": {"on_each_member's_sign": {"agree": 8, "disagree": 0}, "on_each_pair's_order": {"agree": 4, "disagree": 2, "too_close_to_tell": 22}, "mean_difference": 0.0257, "mean_absolute_difference_as_percent_of_the_mean_size": 19.2, "mean_absolute_difference_in_changes_between_members_as_percent_of_their_mean_size": null}}}]}